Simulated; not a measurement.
{"formula": "CoPdO4", "space_group": "P2_1/c", "property": "band gap", "method": {"name": "HSE06, without phonons or spin–orbit coupling", "program": "dft", "known_error": "We have no test on such magnets, and in our tests on 44 magnetic insulators of 3d metals HSE06 missed the measured gap by 0.7 eV on average."}, "notes": ["The least direct gap is taken within one spin.", "If this gap lies between the filled and the empty d levels of Co, HSE06 may overstate it, since in pyrite it sets such levels over 1 eV farther apart than GW does (Zhang and Jiang, 2021, Front. Chem. 9, 747972).", "HSE06's band edges were sought on its k-mesh, at points where the ground state's bands lie at or near their edges, and where its own levels pointed to a narrower gap. So a place that symmetry doesn't fix is usually taken from those bands, and is only rough.", "Coordinates of k are in the reciprocal axes of the conventional cell.", "The remaining notes are on the crystal's structure and ground state.", "r²SCAN+U can choose the wrong magnetic order, or give one to a crystal that really has none."], "caution": "Some of these results are doubtful; see the notes after them.", "structure": {"cell": {"a": 5.177, "b": 4.516, "c": 5.174, "beta": 110.26}, "sites": [["Co", "2a", 0, 0, 0], ["Pd", "2d", 0.5, 0, 0.5], ["O", "4e", 0.1219, 0.1669, 0.3561], ["O", "4e", 0.3578, 0.6446, 0.6201]], "relaxed_in": "r²SCAN+U (U = 2.3 eV on Co)", "starting_structure": "a calculated one from the Alexandria database"}, "values": {"band_gap_eV": 0.45, "gap_type": "between opposite spins", "valence_top_at": "near k = (0.5, 0.33, −0.5)", "conduction_bottom_at": "Γ", "least_direct_gap_eV": 1.13, "least_direct_gap_at": "Γ", "sizes_of_the_largest_moments_within_atomic_spheres_μB": {"Co": 0.92}}, "ground_state": {"method": "r²SCAN+U", "program": "dft", "energy_above_hull_meV_per_atom": 99, "band_gap_eV": 0.0, "magnetic_order": "ferromagnetic"}, "notes_on_the_results": {"notes": ["The valence top is in the minority spin, and the conduction bottom in the other.", "HSE06 can hold up moments and open a false gap in a compound of a 4d or 5d metal that is really a metal, as many ruthenates and molybdates are.", "The remaining notes are on the crystal's structure and ground state.", "The crystal comes out as a metal with its U, which suits insulators: a U favours moments, and an order of charges or orbitals that would open a gap can be missed."]}, "run_times": {"this_property": ["HSE06 single point with band energies, 3 runs (12 atoms, 144 k-points, spin-polarised): from 58 s (bands at 14 k-points) to 87 s (bands at 5 k-points) on 16 vCPUs (AMD EPYC), summing to 3.5 min.", "PBEsol+U single point, 5 runs (12 atoms, 24 k-points, spin-polarised): 7 to 20 s each on 4 vCPUs (Intel Xeon), summing to 76 s.", "PBEsol+U search for the lowest filling of the orbitals (12 atoms, 24 k-points, spin-polarised, light settings): 73 s on 4 vCPUs (Intel Xeon).", "Together these used 66 vCPU-minutes."]}}